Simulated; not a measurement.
{"formula": "Ba2Mg12Ag5", "space_group": "R-3m", "property": "relaxed structure and formation energy", "method": {"name": "r²SCAN", "program": "dft", "known_error": "On alloys and other crystals with few anions or none in our tests, it missed measured formation enthalpies by 0.05 eV per atom and volumes by 1.5% on average. Its competing phases and elements may have used any of our builds. Put on one zero, their energies agreed within 0.13 meV per atom in nine of ten, but about one magnetic run in fifty ended in another state."}, "notes": ["A learned potential took the relaxation's first steps, and DFT finished it. No distortion of lower symmetry was looked for, except any that an order of spins or orbitals brings, so the crystal may be unstable against one.", "The hull is built from a list of measured and predicted phases of these elements, in the same method. Most of those were relaxed by a learned potential and then loosely by DFT, which in a few left the potential's cell as it was.", "In our tests the cohesive energies of 22 transition metals missed by 0.4 eV per atom on average, and a compound carries its elements' errors in proportion.", "The states at the Fermi level are averaged over about 0.1 eV.", "A label such as Mg1 counts that element's sites, in the structure's order.", "The formation energy is relative to bcc Ba, hcp Mg and fcc Ag.", "Our list of phases has no other structure of this formula, so none was compared."], "values": {"formation_energy_eV_per_atom": -0.129, "energy_above_hull_meV_per_atom": 45, "cohesive_energy_eV_per_atom": 2.18, "band_gap_eV": 0.0, "states_at_fermi_level_per_eV_per_atom": 0.44, "unenhanced_sommerfeld_coefficient_mJ_per_K2_per_mol_of_atoms": 1.04, "density_g_per_cm3": 4.06, "volume_Å3_per_atom": 23.78, "magnetic_order": "none", "dimensions_of_bonding": 3, "is_polar": false, "nearest_neighbours_Å": {"Mg–Ag": 2.83, "Ag–Ag": 2.87, "Ba–Mg": 3.66}, "neighbours": {"Ba": "15 Mg at 3.66 to 4.08 Å, 4 Ag (1 at 3.82 and 3 at 4.08 Å) and 1 Ba at 4.26 Å", "Mg1": "4 Ag (2 at 2.90 and 2 at 3.26 Å), 6 Mg (2 at 2.93, 2 at 3.09 and 2 at 3.14 Å) and 2 Ba at 3.72 Å [distorted icosahedron]", "Mg2": "3 Ag (2 at 2.83 and 1 at 2.93 Å), 6 Mg (2 at 3.09, 2 at 3.14 and 2 at 3.35 Å) and 3 Ba (1 at 3.66, 1 at 3.80 and 1 at 4.08 Å)", "Ag1": "4 Ag (1 at 2.87 and 3 at 3.14 Å), 9 Mg (3 at 2.93 and 6 at 3.26 Å) and 1 Ba at 3.82 Å", "Ag2": "8 Mg (4 at 2.83 and 4 at 2.90 Å) and 2 Ag at 3.14 Å"}, "lowest_mixture_of_other_formulas": [{"formula": "BaMg4Ag2", "space_group": "P4_2/mnm", "share_of_atoms": 0.516, "formation_energy_eV_per_atom": -0.191, "structure_is_from": "Alexandria"}, {"formula": "BaMg9Ag2", "space_group": "I4_1/amd", "share_of_atoms": 0.379, "formation_energy_eV_per_atom": -0.14, "structure_is_from": "Alexandria"}, {"formula": "MgAg", "space_group": "Pm-3m", "share_of_atoms": 0.105, "formation_energy_eV_per_atom": -0.211, "structure_is_from": "the Materials Project"}], "energy_above_that_mixture_meV_per_atom": 45}, "structure": {"cell": {"a": 10.292, "c": 14.775}, "sites": [["Ba", "6c", 0, 0, 0.3559], ["Mg", "18f", 0.2846, 0, 0], ["Mg", "18h", 0.1478, 0.8522, 0.1843], ["Ag", "6c", 0, 0, 0.0972], ["Ag", "9d", 0.5, 0, 0.5]], "relaxed_in": "r²SCAN", "before_relaxation": {"source": "a calculated one from the Alexandria database", "space_group": "R-3m", "cell": {"a": 10.34, "c": 14.837}, "sites": [["Ba", "6c", 0, 0, 0.3524], ["Mg", "18f", 0.2855, 0, 0], ["Mg", "18h", 0.151, 0.849, 0.1842], ["Ag", "6c", 0, 0, 0.0982], ["Ag", "9d", 0.5, 0, 0.5]]}}, "notes_on_the_results": {"notes": ["No moments survive from a start with parallel spins."]}, "run_times": {"relaxation_and_ground_state": ["The learned potential PET-MAD, first guess at the structure, which DFT may not use (19 atoms): 11 s on 4 vCPUs (Intel Xeon).", "r²SCAN single point, 2 runs (19 atoms): 9 s (80 k-points, light settings) and 51 s (3×3×3 k-mesh, spin-polarised) on 4 vCPUs.", "r²SCAN single point, 2 runs (19 atoms): 9 s (200 k-points) and 16 s (80 k-points, spin-polarised, light settings) on 16 vCPUs.", "r²SCAN relaxation (19 atoms, 108 k-points, 5 steps): 12 s on 16 vCPUs (AMD EPYC).", "r²SCAN single point with band energies (19 atoms, 108 k-points, bands at 69 k-points): 12 s on 16 vCPUs (AMD EPYC).", "Together these used 18 vCPU-minutes."]}}